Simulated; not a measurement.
{"formula": "LiAcIrO5", "space_group": "C2/c", "property": "magnetic ground state among collinear orders", "method": {"name": "r²SCAN", "program": "dft", "known_error": "On insulators without a U in our tests, it told rightly whether a magnet has a net moment or is an antiferromagnet in 124 of 135, missed measured ordered moments by 0.4 μB on average, and gave an order to 9 of 22 that really have none."}, "notes": ["The moments are spins alone, and a site's is that within a sphere whose radius is about 0.4 of its atom's shortest bond. That holds only a third to three quarters of a 4d or 5d ion's spin.", "A label such as O2 counts that element's sites, in the structure's order.", "The values with spin–orbit coupling rest on a further run, with no atom moved and the spins started along c. All the others leave it out.", "The ground state's band edges weren't searched for again with spin–orbit coupling, so its gap with that may be too wide. The ground state's two gaps alone don't show whether spin–orbit coupling has inverted the bands.", "With spin–orbit coupling a gap in r²SCAN is usually too narrow, unless the bands are inverted, so it needn't be nearer the real one than the gap without.", "The magnetic orders were compared without spin–orbit coupling, which is strong on Ir, and can change which is lowest."], "caution": "Some of these results are doubtful; see the notes after them.", "structure": {"cell": {"a": 6.364, "b": 9.437, "c": 7.105, "beta": 106.05}, "sites": [["Li", "4e", 0, 0.3135, 0.25], ["Ac", "4e", 0, 0.6508, 0.25], ["Ir", "4a", 0, 0, 0], ["O", "4e", 0, 0.9244, 0.25], ["O", "8f", 0.098, 0.185, 0.0929], ["O", "8f", 0.1971, 0.4411, 0.4523]], "relaxed_in": "r²SCAN", "starting_structure": "a calculated one from the Alexandria database"}, "values": {"magnetic_order": "antiferromagnetic", "kind_of_order_is_decided_in_this_method": true, "net_moment_μB_per_formula_unit": 0.0, "site_moments_μB": {"Ir": [1.02, -1.02], "O2": [0.24, -0.24], "O3": [0.19, -0.19]}, "with_spin_orbit": {"sizes_of_spin_moments_μB": {"Ir": 0.95, "O": {"from": 0.0, "to": 0.22}}}, "without_it_on_the_same_k_points": {"sizes_of_spin_moments_μB": {"Ir": 1.02, "O": {"from": 0.0, "to": 0.24}}}, "list_of_orders": [{"order": "the ground state's order (spins opposed in all of the Ir–Ir pairs at 3.57 Å, all at 5.70 Å and none at 6.23 Å)", "energy_meV_per_magnetic_atom": -58}, {"order": "spins opposed in half of the Ir–Ir pairs at 3.57 Å, all at 5.70 Å and half at 6.23 Å", "energy_meV_per_magnetic_atom": -48}, {"order": "spins opposed in all of the Ir–Ir pairs at 3.57 Å, half at 5.70 Å and half at 6.23 Å", "energy_meV_per_magnetic_atom": -42}, {"order": "spins opposed in all of the Ir–Ir pairs at 3.57 Å, none at 5.70 Å and all at 6.23 Å", "energy_meV_per_magnetic_atom": -41}, {"order": "parallel spins", "energy_meV_per_magnetic_atom": 0}]}, "ground_state": {"method": "r²SCAN", "program": "dft", "energy_above_hull_meV_per_atom": 10}, "notes_on_the_results": {"notes": ["By their coarse meshes of k-points, the list's energies can be several meV off.", "Spins are opposed in all of the Ir–Ir pairs at 3.55 Å. The spins form alternating (011) layers, 2.8 Å apart.", "This is the lowest state found from 12 collinear starts. The list's distances and energies, per Ir, are from rougher runs with fewer k-points, on the structure relaxed from parallel spins. With the two compared states relaxed and with the full k-points, this state lies 65 meV per Ir below parallel spins. The list leaves out further states, from −40 up. In the list, the state at 0 is a metal.", "Without a U, the gap in r²SCAN of a compound with moments on an open d shell can be several times too narrow."]}}